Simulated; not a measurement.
{"formula": "U3Si2C2", "space_group": "I4/mmm", "property": "surface energy and work function", "of": {"face": "(0 0 1)", "termination": "half a plane of U, with Si at 1.62 Å, U at 3.23 Å and C at 3.51 Å beneath it as cut"}, "method": {"name": "r²SCAN on a slab", "program": "dft", "known_error": "In our r²SCAN tests on four faces of Fe and Ni, work functions were 0.25 to 1.0 eV too low, and Fe's mean surface energy matched measurement; other magnets' are untested."}, "notes": ["The slab was started in the crystal's magnetic order, and no other was tried at the face.", "Its f electrons can settle in other orbitals than the crystal's, which isn't checked directly. In our tests that moved a metal's surface energy by about 0.1 J/m², and made an oxide's far too high.", "The surface stress is rough: in our test on one face of a metal, it went from 0.8 to 1.9 N/m with the mesh and the thickness.", "The moments are sizes, for each element's outermost atoms, however deep those lie. Each is within a sphere whose radius is about 0.4 of its atom's shortest bond, so a change in that bond at the face changes the value by that alone.", "The cut leaves half of one plane on each side, and a face that ends in a whole plane can have very different values.", "The slab is bare and stoichiometric. A learned potential (PET-OMat) chose its cut and starting positions, from which r²SCAN relaxed it. A reconstruction may have been missed, and no other thickness was tried.", "The values leave out spin–orbit coupling.", "The remaining notes are on the crystal's structure and ground state.", "A partly filled 5f shell has several states in r²SCAN, and a calculation can end in one that is up to 0.1 eV per atom above the lowest, with another gap and another ranking of the magnetic orders. In our tests, r²SCAN's volumes for metals with moments on uranium ran from 4% too small to 7% too large. In our tests against measurement, r²SCAN bound uranium's carbides too weakly, by 0.05 to 0.3 eV per atom, and most where they have least carbon.", "DFT can miss strong correlation in the 5f bands of uranium, so the real states at the Fermi level may be quite different.", "r²SCAN can give a metal moments that are too large, or that the real one lacks, and can choose the wrong order."], "caution": "Some of these results are doubtful; see the notes after them.", "structure": {"cell": {"a": 3.637, "c": 18.007}, "sites": [["U", "2a", 0, 0, 0], ["U", "4e", 0, 0, 0.1793], ["Si", "4e", 0, 0, 0.41], ["C", "4e", 0, 0, 0.3049]], "relaxed_in": "r²SCAN", "starting_structure": "a calculated one from the Materials Project", "slab": {"atoms": 56, "thickness_A": 18.0, "surface_cell": {"a": 7.13, "b": 7.41, "gamma": 90.0}}}, "values": {"surface_energy_J_per_m2": 1.68, "work_function_eV": 3.06, "tensile_surface_stress_averaged_over_directions_N_per_m": 1.5, "outer_atoms_move_out_from_slab_middle_A": {"U": -0.5}, "moment_within_spheres_of_topmost_atoms_μB": {"U": 2.22}, "their_moment_within_spheres_in_the_crystal_μB": {"U": 2.16}}, "ground_state": {"method": "r²SCAN", "program": "dft", "energy_above_hull_meV_per_atom": 0, "magnetic_order": "ferrimagnetic"}, "notes_on_the_results": {"notes": ["Those differ slightly, which adds to the error of any difference between the runs, and can by itself fail a check.", "The cut breaks 30.3 U–Si (3.04 Å) and 15.1 U–U (3.23 to 3.71 Å) bonds per nm², for the two new faces together.", "Another cut of this face gives 1.83 J/m², as the mean of its two sides.", "The remaining notes are on the crystal's structure and ground state.", "The ground state's moments on uranium are the spins alone, without the orbital moments that spin–orbit coupling brings. The real moments on uranium, and their order, may be quite different, and in many such metals they vanish.", "A distortion to a lower symmetry strains the crystal by up to 2.0%, which is averaged out in the structure that is given.", "Spin–orbit coupling takes the ground state's density of states at the Fermi level from 0.55 to 0.71 per eV per atom. So large a change may come from a sharp peak, and is then unreliable."]}, "run_times": {"this_property": ["The learned potential PET-OMat, first guess at the structure, which DFT may not use (14 atoms): 14 s on 4 vCPUs (Intel Xeon).", "The learned potential PET-OMat, screening and relaxations of candidate slabs, 4 runs: from 62 s (at most 96 atoms, 1 face) to 3.0 min (at most 96 atoms, 10 faces) on 16 vCPUs (AMD EPYC), summing to 7.7 min.", "r²SCAN relaxation in a fixed cell, 5 runs (spin-polarised, cell with vacuum): from 2.2 min (28 atoms, 55 k-points, 7 steps) to 13 min (56 atoms, 16 k-points, 11 steps) on 16 vCPUs (AMD EPYC), summing to 36 min.", "r²SCAN single point, 9 runs (spin-polarised): from 2.2 min (28 atoms, 128 k-points, cell with vacuum) to 7.2 min (28 atoms, 96 k-points, cell with vacuum) on 16 vCPUs (AMD EPYC), summing to 33 min.", "r²SCAN single point, with its SCF unconverged (56 atoms, 48 k-points, spin-polarised, cell with vacuum): 33 min on 16 vCPUs (AMD EPYC).", "r²SCAN single point (56 atoms, 48 k-points, spin-polarised, cell with vacuum): 1.7 h on 32 vCPUs (Intel Xeon).", "Together these used 85 vCPU-hours.", "These runs were for 5 cuts of its faces together."]}}